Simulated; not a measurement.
{"material": "amorphous SiO₂/largely crystalline HfO₂ with an oxide layer of 50% Ga and 50% Tc", "family": "dipole layers between amorphous silica and largely crystalline hafnia", "design": {"dopant": "Ga", "codopant": "Tc", "share": 50}, "added_cations_1e14_per_cm2": {"Ga": 3.63, "Tc": 3.63}, "method": "Learned potentials made this structure. NEP89 quenched the two films, and PET-MAD relaxed them, and then, with every mass set to 25 u, melted the middle of the stack at 5000 K, held it at 3200 K for 4.5 ps, cooled it to 1400 K in 9 ps and then to 100 K, and relaxed it. r²SCAN at 500 eV (PAW, Γ point, dipole correction) then relaxed it for up to 12 steps, towards 0.12 eV/Å. Atoms tagged 0 stayed where the potentials put them, and those tagged 2 moved as one body. The undoped stacks' and crystalline oxides' values were calculated beforehand in the DFT code, with the same PAW files. A threshold shift is the vacuum step of a blank, which is the same stack with a layer of HfO₂, less this stack's. In trials with Tc alone, no chain of bonds joined the silica to the hafnia in 8 of 11 cells. The shift of such a cell is that of two separate faces with the oxide between them, and not of a bonded gate stack.", "check_against_measurements": "This method missed its check: for six elements, differences between mean shifts were 0.32 V off, where 0.25 was allowed and predicting no change gives 0.44. That supports a large change's direction, and not its size. The other quantities are unchecked. No measured shift was compared for Ga. No measured shift was compared for Tc.", "limits": "There is no silicon channel, gate metal or fixed charge, and the layer was put at the interface by hand. The potentials have no explicit long-range electrostatics. PET-MAD's energies favour large dipoles more than r²SCAN's do, so it probably exaggerates differences between layers. The slab's free faces can set its gap. The melt's height is fixed by an assumed volume for each oxide, which the added thickness mostly repeats.", "note": "This is one small glass. Its step scatters from glass to glass by 0.6 to 1.2 V, depending on the layer, so only the mean of many is a prediction. A state's shares are as the DFT code divides it among the atoms, and another division would give other shares.", "zero_of_the_shifts": "The blank only adds HfO₂ to HfO₂, which should shift nothing, yet its vacuum step lies 0.26 ± 0.05 V from that of the stack with no layer, for an unknown cause. So the zero of these shifts is unsure by about that much, and those from the blank were mostly more negative than the measured ones. This layer's mean shift is negative from the blank and positive from the stack with no layer, so the calculation doesn't show which way it moves a threshold.", "threshold_shift_of_all_cells_V": {"mean": -0.066, "standard_error": 0.079, "cells": 108, "mean_from_the_stack_with_no_layer": 0.228}, "left_out_of_the_mean_because": "the gap was under 0.2 eV", "r2SCAN": {"vacuum_step_hafnia_less_silica_eV": -1.87, "slab_gap_eV": 0.089, "highest_filled_state_shares": {"O": 0.42, "Si": 0.0, "Hf": 0.01, "Ga": 0.02, "Tc": 0.54}, "lowest_empty_state_shares": {"O": 0.46, "Si": 0.0, "Hf": 0.02, "Ga": 0.02, "Tc": 0.5}, "threshold_shift_V": 0.872, "largest_force_left_eV_per_angstrom": 0.45, "dopants": {"Ga": {"effective_coordination_number": 4.79, "oxygen_bond_angstrom": 1.913, "share_of_its_oxygens_on_Si": 0.06, "share_of_its_oxygens_on_Hf": 0.59}, "Tc": {"effective_coordination_number": 3.86, "oxygen_bond_angstrom": 1.752, "share_of_its_oxygens_on_Si": 0.06, "share_of_its_oxygens_on_Hf": 0.19}}, "Si_O_Si_bridges": 46, "oxygens_on_one_Si": 4, "O_O_bonds": 1}, "structure_from_the_learned_potentials": {"cell_angstrom": [10.5, 10.5, 31.0], "elements": "O O Si Si Si Si O Si O O O Si O O O O O O O O Si Si Si Si O O O O O O O Si O O O O O O Si O Si O O O Si Si Si Si O O Si Si Si O O O Si O O O O O O Si Si Si O O O O O O Hf O O O Hf O Hf O O Hf Hf O Hf O O O O Hf O Hf Hf O O O O O O O O O O O O O O O O Hf O O Hf Hf O Hf O O O O Hf Hf Hf O Hf Hf Hf Hf O O O O O O Hf O O O O Hf Hf O O Hf O Ga O O O O O Tc O O Tc O O O Ga O O O O Tc O O Ga O O O Tc Ga", "tags": "0100001111100111010100100100001000100110110110111110111110110001001100001121112222212221222111221122212121111112122221121212122112112221121121211111111111111111111111111111", "positions_angstrom": [[1.488, 1.186, 7.167], [3.657, 1.447, 10.161], [5.208, 3.607, 6.511], [2.001, 6.512, 8.732], [0.108, 1.765, 7.861], [2.524, 10.424, 6.941], [1.601, 3.776, 10.85], [9.267, 4.967, 13.432], [3.449, 3.0, 12.229], [3.879, 0.398, 12.615], [7.821, 4.515, 12.886], [10.142, 4.735, 8.161], [2.964, 9.984, 8.46], [9.32, 7.848, 10.526], [3.397, 8.226, 12.369], [6.51, 5.324, 15.636], [0.076, 7.246, 5.367], [8.599, 8.671, 12.9], [6.92, 10.474, 6.38], [4.588, 9.564, 10.481], [5.449, 0.636, 6.713], [6.545, 5.991, 6.653], [3.086, 4.368, 11.336], [3.738, 6.014, 6.376], [5.057, 3.62, 8.127], [6.611, 4.568, 10.518], [7.717, 6.801, 5.897], [5.443, 2.107, 6.034], [2.614, 6.814, 5.543], [1.752, 9.341, 6.009], [2.264, 7.224, 10.132], [5.653, 4.68, 9.191], [9.348, 0.839, 7.352], [1.266, 7.563, 7.736], [7.198, 9.314, 10.898], [9.539, 5.99, 7.341], [3.376, 6.123, 7.961], [5.772, 9.074, 12.942], [0.107, 3.73, 11.443], [9.103, 8.836, 6.482], [4.414, 9.447, 12.101], [0.517, 1.642, 9.374], [10.342, 3.314, 7.381], [0.052, 4.11, 13.016], [6.629, 5.236, 12.014], [9.23, 7.217, 6.297], [3.086, 1.488, 11.691], [7.096, 8.442, 12.253], [4.166, 4.76, 10.166], [9.202, 4.22, 9.429], [0.152, 1.076, 10.819], [4.172, 0.146, 9.339], [2.273, 7.255, 11.753], [9.843, 2.303, 11.469], [9.637, 4.863, 10.678], [0.866, 7.959, 12.212], [9.761, 7.77, 12.121], [7.96, 9.428, 8.577], [1.538, 0.918, 11.658], [9.68, 10.323, 10.578], [6.523, 4.466, 6.085], [3.907, 4.44, 5.948], [3.986, 0.092, 6.194], [8.566, 9.245, 10.066], [1.427, 7.761, 6.119], [8.323, 10.082, 7.15], [5.276, 4.966, 12.872], [2.614, 5.713, 12.182], [5.176, 6.732, 6.186], [1.083, 5.178, 8.772], [6.45, 5.825, 8.303], [5.37, 0.556, 8.333], [7.466, 3.099, 21.685], [5.691, 2.213, 21.764], [7.486, 4.203, 23.81], [1.478, 5.33, 15.443], [7.371, 8.563, 21.58], [2.202, 4.762, 21.976], [7.486, 7.984, 25.189], [0.491, 6.737, 23.608], [3.986, 4.208, 23.82], [5.737, 5.319, 24.093], [3.984, 7.986, 25.195], [4.037, 1.746, 19.997], [5.736, 0.075, 24.102], [0.486, 4.208, 23.819], [9.236, 1.438, 25.582], [5.65, 9.943, 21.997], [2.235, 1.442, 25.589], [3.986, 2.738, 25.213], [5.736, 1.44, 25.58], [2.021, 5.795, 20.065], [6.059, 5.77, 20.147], [3.096, 9.722, 16.723], [2.236, 9.135, 25.626], [2.236, 3.887, 25.633], [0.234, 6.848, 17.44], [9.26, 9.042, 22.119], [9.232, 3.883, 25.631], [0.489, 9.462, 23.81], [3.978, 1.489, 23.626], [3.919, 4.863, 20.076], [2.234, 6.692, 25.573], [7.794, 4.429, 20.106], [7.484, 1.485, 23.624], [3.775, 9.516, 20.073], [0.076, 7.151, 20.211], [5.792, 4.734, 21.909], [7.416, 9.764, 20.139], [5.85, 0.507, 20.068], [3.578, 6.915, 16.549], [3.974, 6.738, 23.609], [0.631, 8.6, 21.712], [0.488, 7.985, 25.194], [5.738, 9.131, 25.621], [2.236, 0.081, 24.107], [7.486, 9.458, 23.803], [5.834, 4.384, 18.473], [9.553, 6.43, 12.949], [3.984, 9.462, 23.81], [3.977, 8.523, 21.866], [0.486, 2.738, 25.214], [2.364, 0.611, 20.251], [9.237, 6.688, 25.561], [0.382, 3.458, 21.781], [9.236, 5.318, 24.093], [2.236, 5.325, 24.098], [3.99, 3.305, 21.445], [2.365, 7.416, 21.407], [5.739, 3.884, 25.632], [5.489, 7.433, 21.274], [2.228, 10.028, 22.055], [5.734, 6.691, 25.56], [0.488, 1.49, 23.627], [7.486, 2.736, 25.21], [2.311, 5.196, 18.088], [5.432, 10.097, 18.322], [9.235, 9.128, 25.619], [9.33, 4.983, 22.101], [4.198, 8.583, 18.2], [9.238, 0.075, 24.103], [1.997, 2.274, 21.312], [7.484, 6.731, 23.606], [4.207, 5.166, 17.557], [0.341, 4.58, 20.071], [7.317, 3.334, 18.525], [9.294, 2.328, 21.637], [1.303, 1.028, 15.448], [4.17, 4.104, 15.903], [6.866, 6.851, 11.959], [8.456, 4.779, 17.713], [8.106, 5.697, 16.261], [7.289, 2.314, 16.913], [2.338, 7.728, 18.687], [6.767, 1.444, 15.462], [9.243, 4.929, 15.07], [1.839, 1.151, 18.243], [8.237, 7.352, 16.414], [9.26, 5.728, 20.404], [8.047, 0.577, 14.828], [7.797, 6.912, 20.393], [0.269, 9.592, 17.271], [5.178, 6.875, 18.558], [1.712, 6.664, 16.411], [6.225, 2.644, 14.285], [7.187, 2.0, 19.755], [0.567, 8.29, 18.722], [5.497, 0.399, 15.741], [1.471, 7.974, 15.371], [0.754, 9.704, 19.997], [1.613, 0.134, 16.822], [5.233, 4.23, 14.496]]}, "structure_after_r2SCAN": {"cell_angstrom": [10.5, 10.5, 31.0], "elements": "O O Si Si Si Si O Si O O O Si O O O O O O O O Si Si Si Si O O O O O O O Si O O O O O O Si O Si O O O Si Si Si Si O O Si Si Si O O O Si O O O O O O Si Si Si O O O O O O Hf O O O Hf O Hf O O Hf Hf O Hf O O O O Hf O Hf Hf O O O O O O O O O O O O O O O O Hf O O Hf Hf O Hf O O O O Hf Hf Hf O Hf Hf Hf Hf O O O O O O Hf O O O O Hf Hf O O Hf O Ga O O O O O Tc O O Tc O O O Ga O O O O Tc O O Ga O O O Tc Ga", "tags": "0100001111100111010100100100001000100110110110111110111110110001001100001121112222212221222111221122212121111112122221121212122112112221121121211111111111111111111111111111", "positions_angstrom": [[1.488, 1.186, 7.167], [3.653, 1.45, 10.14], [5.208, 3.607, 6.511], [2.001, 6.512, 8.732], [0.108, 1.765, 7.861], [2.524, 10.424, 6.941], [1.546, 3.831, 10.939], [9.132, 4.954, 13.558], [3.455, 3.001, 12.194], [3.893, 0.413, 12.588], [7.754, 4.494, 12.859], [10.142, 4.735, 8.161], [2.964, 9.984, 8.46], [9.294, 7.844, 10.536], [3.335, 8.272, 12.355], [6.312, 4.938, 15.92], [0.076, 7.246, 5.367], [8.563, 8.637, 12.898], [6.92, 10.474, 6.38], [4.591, 9.559, 10.469], [5.449, 0.636, 6.713], [6.545, 5.991, 6.653], [3.076, 4.384, 11.353], [3.738, 6.014, 6.376], [5.057, 3.62, 8.127], [6.602, 4.547, 10.5], [7.717, 6.801, 5.897], [5.443, 2.107, 6.034], [2.614, 6.814, 5.543], [1.752, 9.341, 6.009], [2.248, 7.223, 10.133], [5.653, 4.68, 9.191], [9.348, 0.839, 7.352], [1.266, 7.563, 7.736], [7.205, 9.348, 10.903], [9.539, 5.99, 7.341], [3.376, 6.123, 7.961], [5.744, 9.05, 12.92], [0.048, 3.759, 11.529], [9.103, 8.836, 6.482], [4.394, 9.45, 12.088], [0.508, 1.673, 9.376], [10.342, 3.314, 7.381], [-0.082, 4.096, 13.105], [6.596, 5.235, 11.988], [9.23, 7.217, 6.297], [3.092, 1.498, 11.673], [7.071, 8.434, 12.228], [4.146, 4.769, 10.162], [9.22, 4.212, 9.442], [0.152, 1.095, 10.819], [4.172, 0.146, 9.339], [2.246, 7.254, 11.757], [9.838, 2.302, 11.488], [9.594, 4.87, 10.699], [0.817, 7.888, 12.224], [9.711, 7.708, 12.141], [7.96, 9.428, 8.577], [1.546, 0.927, 11.64], [9.696, 10.331, 10.563], [6.523, 4.466, 6.085], [3.907, 4.44, 5.948], [3.986, 0.092, 6.194], [8.572, 9.257, 10.072], [1.427, 7.761, 6.119], [8.323, 10.082, 7.15], [5.26, 4.964, 12.854], [2.636, 5.736, 12.196], [5.176, 6.732, 6.186], [1.083, 5.178, 8.772], [6.45, 5.825, 8.303], [5.37, 0.556, 8.333], [6.671, 2.303, 21.573], [4.924, 1.376, 21.648], [6.712, 3.325, 23.701], [1.095, 4.785, 15.488], [6.604, 7.826, 21.414], [1.401, 3.977, 21.894], [6.713, 7.106, 25.08], [-0.283, 5.859, 23.498], [3.212, 3.33, 23.71], [4.963, 4.441, 23.984], [3.211, 7.108, 25.085], [3.221, 0.964, 19.918], [4.963, -0.803, 23.992], [-0.287, 3.33, 23.71], [8.462, 0.56, 25.472], [4.868, 9.173, 21.882], [1.462, 0.564, 25.48], [3.212, 1.86, 25.104], [4.963, 0.562, 25.47], [1.351, 4.986, 19.908], [5.253, 5.031, 20.122], [2.125, 9.391, 16.883], [1.463, 8.257, 25.516], [1.462, 3.009, 25.523], [-0.606, 6.174, 17.247], [8.496, 8.326, 21.984], [8.459, 3.005, 25.522], [-0.285, 8.584, 23.7], [3.205, 0.611, 23.517], [3.185, 4.052, 20.14], [1.461, 5.814, 25.463], [6.963, 3.699, 20.136], [6.711, 0.607, 23.515], [2.991, 8.767, 19.933], [-0.709, 6.376, 20.06], [5.034, 3.908, 21.873], [6.632, 9.061, 19.999], [5.109, -0.161, 19.876], [3.046, 6.587, 16.42], [3.2, 5.86, 23.499], [-0.152, 7.774, 21.574], [-0.286, 7.107, 25.085], [4.965, 8.253, 25.512], [1.463, -0.797, 23.998], [6.713, 8.58, 23.694], [5.132, 3.803, 18.358], [9.476, 6.388, 12.986], [3.211, 8.584, 23.7], [3.224, 7.779, 21.707], [-0.288, 1.86, 25.104], [1.559, -0.141, 20.187], [8.464, 5.81, 25.452], [-0.389, 2.737, 21.618], [8.462, 4.44, 23.984], [1.462, 4.447, 23.989], [3.201, 2.479, 21.403], [1.635, 6.624, 21.184], [4.966, 3.006, 25.522], [4.753, 6.646, 21.313], [1.447, 9.191, 21.956], [4.961, 5.813, 25.45], [-0.286, 0.612, 23.517], [6.712, 1.858, 25.1], [1.925, 4.618, 17.962], [4.656, 9.49, 18.118], [8.461, 8.25, 25.51], [8.653, 4.273, 21.942], [3.441, 7.977, 18.024], [8.464, -0.803, 23.993], [1.23, 1.469, 21.325], [6.711, 5.853, 23.496], [3.762, 4.749, 17.219], [-0.319, 3.795, 19.882], [6.706, 2.851, 18.406], [8.518, 1.583, 21.537], [0.221, 0.653, 15.645], [3.879, 3.892, 15.494], [6.831, 6.853, 11.895], [7.984, 4.388, 18.037], [7.94, 5.588, 16.619], [7.11, 1.885, 16.84], [1.458, 7.091, 18.329], [6.556, 1.155, 15.323], [8.922, 4.933, 15.156], [0.693, 0.642, 18.43], [7.443, 7.132, 16.99], [8.473, 4.949, 20.127], [7.784, 0.227, 14.674], [7.016, 6.181, 20.281], [-0.666, 8.976, 17.248], [4.374, 6.3, 18.642], [1.123, 6.151, 16.431], [6.176, 2.481, 14.229], [6.361, 1.377, 19.541], [-0.338, 7.572, 18.586], [5.187, 0.213, 15.532], [0.795, 7.463, 15.402], [-0.007, 8.904, 19.912], [0.574, -0.324, 16.947], [5.332, 4.18, 14.476]]}, "run_times": ["melt and quench of 2 cells with the learned potential PET-MAD, 64 runs (172 atoms): 3,094 to 6,171 s each on 4 vCPUs (AMD EPYC, Intel Xeon).", "r²SCAN relaxation, 128 runs (172 atoms): 133 to 1,219 s each on 16 vCPUs (AMD EPYC, Intel Xeon).", "HSE06 single point, 4 runs (172 atoms): 680 to 1,584 s each on 16 vCPUs (AMD EPYC, Intel Xeon)."]}